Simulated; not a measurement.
{"formula": "WICl3", "space_group": "C2/m", "property": "a calculation that gave no result", "of": {"calculation": "magnetocrystalline anisotropy", "settings": {"functional": "r2SCAN", "self-consistent": false}}, "method": {"name": "magnetocrystalline anisotropy, for the crystal as relaxed in r²SCAN+U+rVV10 (U = 3 eV on W)", "program": "dft"}, "notes": ["The remaining notes are on the crystal's structure and ground state.", "The magnetic orders were compared without spin–orbit coupling, which is strong on W, and can change which is lowest.", "r²SCAN+U+rVV10 can choose the wrong magnetic order, or give one to a crystal that really has none.", "With a U, an order of the d orbitals can distort a crystal far more than it really does."], "caution": "The crystal's structure or ground state is in some doubt; see the notes after the results.", "structure": {"cell": {"a": 12.141, "b": 8.112, "c": 7.601, "beta": 130.59}, "sites": [["W", "4i", 0.0009, 0, -0.235], ["I", "4i", 0.2095, 0, 0.7164], ["Cl", "4i", 0.1856, 0, 0.1868], ["Cl", "8j", 0.0039, 0.2861, 0.2459]], "relaxed_in": "r²SCAN+U+rVV10 (U = 3 eV on W)", "starting_structure": "a calculated one from the Open Quantum Materials Database"}, "ground_state": {"method": "r²SCAN+U+rVV10", "program": "dft", "energy_above_hull_meV_per_atom": 116, "magnetic_order": "antiferromagnetic"}, "notes_on_the_results": {"notes": ["The anisotropy is not settled, since second variation couldn't be solved, and self-consistent runs alone aren't made for an order of so low a symmetry. The finest k-mesh has 32 points, with a smearing of 0.05 eV.", "The remaining notes are on the crystal's structure and ground state.", "A U works against bonds between atoms of Mo or W, and favours moments in their place. In this crystal, atoms of Mo or W have moments, and their polyhedra share edges or faces. Not all such neighbours really bond. But if these do, their moments, their couplings and the gap may be false, and a form with shorter bonds may be more stable.", "The gap in r²SCAN+U+rVV10 may be too narrow, but a U on Mo or W can also open a gap in a crystal that is really a metal."]}, "run_times": {"this_calculation": ["r²SCAN single point with force-theorem magnetic anisotropy, stopped by an error (20 atoms, 18 k-points, spin-polarised): 2.1 min on 16 vCPUs (Intel Xeon).", "r²SCAN single point, 2 runs (20 atoms, spin-polarised): 34 s (18 k-points) and 38 s (32 k-points) on 16 vCPUs (Intel Xeon).", "pymatgen, Ewald sums of magnetic dipoles: 2 s on 4 vCPUs (AMD EPYC).", "Together these used 53 vCPU-minutes."]}}